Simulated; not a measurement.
{"formula": "KIrV2O8", "space_group": "C2/m", "property": "electric field gradients and quadrupole couplings", "method": {"name": "r²SCAN", "program": "dft", "known_error": "These runs use the DFT code's usual PAW data, as the ground state did."}, "notes": ["The gradients are for atoms at rest. Vzz is the tensor's principal value of largest size. A coupling is the size of eQVzz/h, for the isotope's tabulated quadrupole moment Q (Stone, IAEA, INDC(NDS)-0833, 2021). A site's number counts its element's sites in the structure's order.", "Spin–orbit coupling is left out, which can move the gradients at and beside Ir. In our tests it moved some heavy elements' by next to nothing, and Bi's in Bi₂Se₃ by over half.", "The gradients are those of the magnetic state, whose order, uneven filling of the orbitals or slight distortion can give a site a gradient or an asymmetry that the structure's symmetry forbids. Where it makes a site's atoms differ, the largest is given. An NQR line leaves out the hyperfine field of that order, which would split it.", "The gradient at Ir depends on how its open d shell is filled, which spin–orbit coupling, left out here, can change. In our tests on four salts of Fe with nearly degenerate d orbitals, the splittings were mostly 1.6 to 3 times too large.", "The remaining notes are on the crystal's structure and ground state.", "Without a U, r²SCAN can turn an insulating oxide or halide with moments into a metal.", "The magnetic orders were compared without spin–orbit coupling, which is strong on Ir, and can change which is lowest.", "r²SCAN can give a metal moments that are too large, or that the real one lacks, and can choose the wrong order."], "caution": "Some of these results are doubtful; see the notes after them.", "values": {"sites": {"K": {"Vzz_1e21_V_per_m2": -1.72, "asymmetry": 0.39, "isotope": "39K", "quadrupole_coupling_size_MHz": 2.51, "highest_NQR_line_MHz": 1.29}, "Ir": {"Vzz_1e21_V_per_m2": -11.9, "asymmetry": 0.66, "Vzz_axis": "along a (towards a neighbouring O)", "isotope": "191Ir", "quadrupole_coupling_size_MHz": 235, "highest_NQR_line_MHz": 126}, "V": {"Vzz_1e21_V_per_m2": 1.98, "asymmetry": 0.73, "isotope": "51V", "quadrupole_coupling_size_MHz": 2.49, "highest_NQR_line_MHz": 0.504}, "O1": {"Vzz_1e21_V_per_m2": 6.8, "asymmetry": 0.33, "isotope": "17O", "quadrupole_coupling_size_MHz": 4.21, "highest_NQR_line_MHz": 1.24}, "O2": {"Vzz_1e21_V_per_m2": -0.71, "asymmetry": 0.73, "isotope": "17O", "quadrupole_coupling_size_MHz": 0.438, "highest_NQR_line_MHz": 0.121}, "O3": {"Vzz_1e21_V_per_m2": 7.52, "asymmetry": 0.19, "isotope": "17O", "quadrupole_coupling_size_MHz": 4.65, "highest_NQR_line_MHz": 1.39}}}, "structure": {"cell": {"a": 8.755, "b": 5.616, "c": 7.655, "beta": 93.62}, "sites": [["K", "2a", 0, 0, 0], ["Ir", "2c", 0, 0, 0.5], ["V", "4i", 0.369, 0, 0.7045], ["O", "4i", 0.2195, 0, 0.5494], ["O", "4i", 0.3128, 0, 0.9011], ["O", "8j", 0.0214, 0.2387, 0.3231]], "relaxed_in": "r²SCAN", "starting_structure": "a calculated one from the Alexandria database"}, "ground_state": {"method": "r²SCAN", "program": "dft", "energy_above_hull_meV_per_atom": 47, "magnetic_order": "ferromagnetic", "kind_of_order_is_decided_in_this_method": false}, "notes_on_the_results": {"notes": ["By Löwdin's projections in the DFT code, Ir's d orbitals hold 6.64 electrons, and dxy + dx²−y² − (dxz + dyz)/2 − dz² is −0.20, with z along the axis of Vzz. These counts move charge from anions to cations, so they compare only between sites with like neighbours, and to about 0.03 electron. A positive imbalance makes Vzz more positive, but uneven p orbitals, which aren't counted, often outweigh it.", "The gradient at Ir is less sure than the known error says.", "At K, V, O1, O2 and O3, a coarser mesh of k-points may change the gradient by up to a quarter, or by 0.04 × 10²¹ V/m² where it is small.", "The remaining notes are on the crystal's structure and ground state.", "The magnetic order is undecided, since the lowest states are too close to rank with confidence."]}, "run_times": {"this_property": ["r²SCAN single point with electric field gradients (12 atoms, 1,008 k-points, spin-polarised): 93 s on 16 vCPUs (Intel Xeon).", "r²SCAN single point with electric field gradients on a coarser k-mesh as a check (12 atoms, 480 k-points, spin-polarised): 2.9 min on 4 vCPUs (Intel Xeon).", "r²SCAN single point (12 atoms, 480 k-points, spin-polarised): 26 s on 16 vCPUs (AMD EPYC).", "Together these used 43 vCPU-minutes."]}}